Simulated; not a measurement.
{"formula": "PuRuSi", "space_group": "Pnma", "property": "Mössbauer parameters", "of": {"nucleus": "99Ru"}, "method": {"name": "r²SCAN", "program": "dft", "known_error": "In our tests its isomer shifts missed 11 measured ones by 0.06 mm/s on average, of a range of 1.9."}, "notes": ["The parameters are for atoms at rest. Velocities are for the γ ray of 89.4 keV. The coupling is eQVzz, for the excited level's tabulated quadrupole moment Q of +231 mb (Stone, IAEA, INDC(NDS)-0833, 2021).", "The hyperfine field rests on the calculated magnetic order, leaves out its orbital and dipolar parts, which can be as large, and isn't given as a value. In our tests on two oxides, with parallel spins, it was 0.9 and 2.9 times the measured one.", "The isomer shift is against Ru metal, from the density at the nucleus by a straight line that is fitted to the measured shifts of 11 sites. Four of those are complex ions, which we calculated in salts of our own choice. We haven't compared this nucleus's calculated couplings with measured ones.", "Spin–orbit coupling is left out, which can move the gradients at and beside Pu. In our tests it moved some heavy elements' by next to nothing, and Bi's in Bi₂Se₃ by over half.", "The gradients are those of the magnetic state, whose order, uneven filling of the orbitals or slight distortion can give a site a gradient or an asymmetry that the structure's symmetry forbids.", "The remaining notes are on the crystal's structure and ground state.", "A partly filled 5f shell has several states in r²SCAN, and a calculation can end in one that is up to 0.1 eV per atom above the lowest, with another gap and another ranking of the magnetic orders. In our tests, r²SCAN's volumes for metals with moments on plutonium ran from 6% too small to 10% too large.", "The ground state's moments on plutonium are the spins alone, without the orbital moments that spin–orbit coupling brings. The real moments on plutonium, and their order, may be quite different, and in many such metals they vanish.", "DFT can miss strong correlation in the 5f bands of plutonium, so the real states at the Fermi level may be quite different.", "r²SCAN can give a metal moments that are too large, or that the real one lacks, and can choose the wrong order."], "caution": "The crystal's structure or ground state is in some doubt; see the notes after the results.", "structure": {"cell": {"a": 7.298, "b": 4.356, "c": 6.709}, "sites": [["Pu", "4c", 0.0174, 0.25, 0.1713], ["Ru", "4c", 0.3605, 0.25, 0.9309], ["Si", "4c", 0.1933, 0.25, 0.6107]], "relaxed_in": "r²SCAN", "starting_structure": "a calculated one from the Open Quantum Materials Database"}, "values": {"sites": {"Ru": {"isomer_shift_mm_per_s": -0.2, "quadrupole_coupling_mm_per_s": 0.29, "Vzz_1e21_V_per_m2": 3.74, "asymmetry": 0.43, "Vzz_axis": "at 18° to its shortest bond (to Si)", "contact_hyperfine_field_T": null}}}, "ground_state": {"method": "r²SCAN", "program": "dft", "energy_above_hull_meV_per_atom": 0, "magnetic_order": "antiferromagnetic"}, "notes_on_the_results": {"notes": ["At Ru the calculation gives a contact hyperfine field of size 4.2 T.", "By Löwdin's projections, Ru's d orbitals hold 7.38 electrons, and dxy + dx²−y² − (dxz + dyz)/2 − dz² is +0.06, with z along the axis of Vzz. These counts move charge from anions to cations, so they compare only between sites with like neighbours, and to about 0.03 electron. A positive imbalance makes Vzz more positive, but uneven p orbitals, which aren't counted, often outweigh it.", "The remaining notes are on the crystal's structure and ground state.", "Learned potentials relaxed some other structures of this formula and put them higher, and DFT didn't calculate them, so one may still be lower."]}, "run_times": {"this_property": ["r²SCAN single point with electric field gradients, 2 runs (24 atoms, spin-polarised): 3.7 min (252 k-points) and 11 min (490 k-points) on 32 vCPUs.", "r²SCAN single point (24 atoms, 240 k-points, spin-polarised): 3.1 min on 32 vCPUs (AMD EPYC).", "Together these used 9.6 vCPU-hours."]}}